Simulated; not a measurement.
{"formula": "Li2(OH)Cl", "space_group": "Pnma", "property": "spin–orbit splittings at the band edges", "method": {"name": "r²SCAN with spin–orbit coupling", "program": "dft", "known_error": "In our tests on 11 semiconductors with no atom heavier than tellurium, r²SCAN's split-off energies were typically 5% under the measured ones (in Carrier and Wei, arXiv:cond-mat/0403409), while its gaps are usually too narrow, and its spin splittings have had only one test against measurement (Sakano et al., arXiv:1205.3005)."}, "notes": ["The bands, and so the gap, were made self-consistent with spin–orbit coupling, with no atom moved.", "The crystal has an inversion, which with time reversal keeps every level twofold, so no band's spins are split.", "Coordinates of k are in the reciprocal axes of the conventional cell.", "The remaining notes are on the crystal's structure and ground state.", "The gap in r²SCAN is typically 20 to 30% too narrow, by our tests."], "structure": {"cell": {"a": 9.619, "b": 5.398, "c": 5.665}, "sites": [["Li", "8d", 0.1189, 0.0002, 0.0654], ["O", "4c", 0.4792, 0.25, 0.3889], ["H", "4c", 0.4447, 0.25, 0.2288], ["Cl", "4c", 0.2969, 0.25, 0.8854]], "relaxed_in": "r²SCAN", "starting_structure": "a calculated one from the Materials Project"}, "values": {"r²SCAN_gap_without_the_coupling_eV": 5.86, "r²SCAN_gap_with_the_coupling_eV": 5.86, "valence_top_at": "near k = (0, 0, 0.33)", "conduction_bottom_at": "Γ", "valence_spin_splitting_meV": 0, "valence_spin_splitting_coefficient_α_eV_Å": 0, "conduction_spin_splitting_meV": 0, "conduction_spin_splitting_coefficient_α_eV_Å": 0}, "ground_state": {"method": "r²SCAN", "program": "dft", "energy_above_hull_meV_per_atom": 2, "magnetic_order": "none"}, "notes_on_the_results": {"notes": ["Without the coupling, neither edge is a threefold level that lies clear of the other bands, so no split-off energy is given."]}, "run_times": {"this_property": ["r²SCAN+SOC single point with band energies (20 atoms, 36 k-points, with a search for the band edges over many further k-points): 23 s on 16 vCPUs (Intel Xeon)."]}}